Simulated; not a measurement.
{"formula": "La4Pb3", "space_group": "I-43d", "property": "Raman spectrum", "method": {"name": "harmonic modes at Γ, from force constants by perturbation theory in r²SCAN", "program": "The DFT code, with our own scripts for the modes and their symmetries", "known_error": "In our tests on 8 metals, half of 23 measured Raman lines were met within 2.1%, but three were 13 to 15% off."}, "notes": ["The lines' areas aren't calculated.", "The k-points can move a metal's low modes far: in our tests a denser mesh raised one by half in one metal, and made a large imaginary one real in another.", "The vibrations are calculated without spin–orbit coupling, which can shift them with such heavy atoms."], "caution": "Some of these results are doubtful; see the notes after them.", "values": {"lines_allowed_by_symmetry": 9, "strongest_line_cm-1": null, "strongest_line_percent_of_area": null, "strongest_line_efficiency_1e-9_per_cm_per_sr": null, "total_efficiency_1e-9_per_cm_per_sr": null, "lines": [{"frequency_cm-1": 47, "symmetry": "T2", "kinetic_energy_and_motion": "La 57%, Pb 43%"}, {"frequency_cm-1": 58, "symmetry": "E", "kinetic_energy_and_motion": "Pb 97%"}, {"frequency_cm-1": 62, "symmetry": "T2", "kinetic_energy_and_motion": "Pb 78%, La 22%"}, {"frequency_cm-1": 83, "symmetry": "A1", "kinetic_energy_and_motion": "La 100%"}, {"frequency_cm-1": 90, "symmetry": "T2", "kinetic_energy_and_motion": "La 67%, Pb 33%"}, {"frequency_cm-1": 94, "symmetry": "E", "kinetic_energy_and_motion": "La 98%"}, {"frequency_cm-1": 100, "symmetry": "T2", "kinetic_energy_and_motion": "La 52%, Pb 48%"}, {"frequency_cm-1": 104, "symmetry": "T2", "kinetic_energy_and_motion": "La 55%, Pb 45%"}, {"frequency_cm-1": 113, "symmetry": "E", "kinetic_energy_and_motion": "La 99%"}], "optical_modes_by_where_symmetry_allows_them": {"Raman": "A1 + 3E", "Raman and infrared": "5T2", "neither Raman nor infrared": "2A2 + 5T1"}}, "structure": {"cell": {"a": 9.932}, "sites": [["La", "16c", 0.068, 0.068, 0.068], ["Pb", "12a", 0.375, 0, 0.25]], "relaxed_in": "r²SCAN", "starting_structure": "a measured one from the Crystallography Open Database"}, "ground_state": {"method": "r²SCAN", "program": "dft", "energy_above_hull_meV_per_atom": 0, "magnetic_order": "none"}, "notes_on_the_results": {"notes": ["In r²SCAN the crystal has no gap, so any laser would be in resonance.", "A separate calculation of its harmonic spectrum, by frozen waves, found no imaginary mode at its own wavevectors.", "The remaining notes are on the crystal's structure and ground state.", "Spin–orbit coupling takes the ground state's density of states at the Fermi level from 0.05 to 0.00 per eV per atom."]}, "run_times": {"this_property": ["r²SCAN DFPT Γ-point phonons with their ground state (14 atoms, 6×6×6 k-mesh): 8.3 min on 16 vCPUs (AMD EPYC)."]}}